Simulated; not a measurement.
{"formula": "K2S", "space_group": "P6_3/mmc", "property": "orbital make-up of the electronic states", "method": {"name": "r²SCAN+rVV10, with Löwdin's projections of the states", "program": "our DFT code", "known_error": "In our tests on 61 crystals, our DFT code and VASP agreed within 0.05 eV on a centre and 1 point on a share nine times in ten, but another choice of orbitals often changes a share by 10 to 60% of itself, and typically moves a centre by 0.1 eV, or by 0.3 for an early metal's d and 0.7 for a metal's p."}, "notes": ["Our DFT code projects the states on free atoms' orbitals, made orthogonal by Löwdin's method, and our own script averages over energy, so counts and shares are approximate.", "A shell's centre is the mean energy of the middle 80% of its filled states, over all its element's atoms, and its marks are the means around their 10% and 90% points. Its count includes its share of the bonds, so a formally empty shell has one too.", "Energies are from the valence-band top, and states are counted down to −17 eV. A shell may have gaps between its marks, so its centre is a mean and needn't be a level. Weight in a distant band can pull a mark far out, and the centre too.", "The shares of the highest filled and the lowest empty state are means over any states that are degenerate with them. Those within 0.3 eV can differ, since a flatter band nearby can outweigh that state.", "The remaining notes are on the crystal's structure and ground state.", "A real form can lie above another if it is made at high pressure or temperature. DFT can also misrank two forms, as r²SCAN puts rutile above anatase, and hcp Co above bcc.", "The gap in r²SCAN+rVV10 is typically 20 to 30% too narrow, by our tests."], "caution": "Some of these results are doubtful; see the notes after them.", "values": {"filled_shells": {"K 3p": {"electrons_per_atom": 6.0, "centre_eV": -13.83, "lower_mark_eV": -14.5, "upper_mark_eV": -13.3}, "S 3p": {"electrons_per_atom": 5.4, "centre_eV": -0.81, "lower_mark_eV": -1.3, "upper_mark_eV": -0.5}}, "shares_within_0.3_eV_of_the_valence_band_top_percent": {"S 3p": 97, "the rest": 3}, "shares_within_0.3_eV_of_the_conduction_band_bottom_percent": {"S 3p": 4, "the rest": 96}, "shares_of_the_highest_filled_state_percent": {"S 3p": 99, "the rest": 1}, "shares_of_the_lowest_empty_state_percent": {"the rest": 100}}, "structure": {"cell": {"a": 5.24, "c": 6.962}, "sites": [["K", "2a", 0, 0, 0], ["K", "2c", "1/3", "2/3", 0.25], ["S", "2d", "1/3", "2/3", 0.75]], "relaxed_in": "r²SCAN+rVV10", "starting_structure": "a calculated one from the Materials Project"}, "ground_state": {"method": "r²SCAN+rVV10", "program": "our DFT code", "energy_above_hull_meV_per_atom": 41, "magnetic_order": "none"}, "notes_on_the_results": {"notes": ["The highest energy at which K 3p holds most of the states is −13.25 eV, and the next band begins 2.55 eV above that.", "The rest of the states lies in shells that aren't named, such as most elements' outer s, or in no orbital, as between the atoms. At the conduction-band bottom it is so large that the named shells are a poor description. Most metals' empty p shells aren't projected on, so their neighbours' counts and shares take in part of that weight.", "The remaining notes are on the crystal's structure and ground state.", "The crystal lies 41 meV per atom above another structure of this formula, a measured one (COD 1011375) in space group Fm-3m."]}, "run_times": {"this_property": ["Our DFT code, r²SCAN+rVV10 single point with density of states (6 atoms, 144 k-points, 1,152-point k-mesh for the density of states): 6 s on 16 vCPUs (AMD EPYC)."]}}